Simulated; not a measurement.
{"formula": "La4NiS7", "space_group": "C2/m", "property": "magnetic ground state among collinear orders", "method": {"name": "r²SCAN", "program": "dft", "known_error": "On metals of V to Ni other than oxides and halides in our tests, it told rightly whether a magnet has a net moment or is an antiferromagnet in 82 of 96, made strong magnets' net moments 14% too large on average, and gave moments to 13 of 22 that have no magnetic order. Its competing phases and elements may have used any of our builds. Put on one zero, their energies agreed within 0.13 meV per atom in nine of ten, but about one magnetic run in fifty ended in another state."}, "notes": ["The moments are spins alone, and a site's is that within a sphere whose radius is about 0.4 of its atom's shortest bond.", "Moments that are too large can reverse the polarisation's sign, as they do in iron.", "In our tests r²SCAN made most magnetic metals' net moments too large, a few by over half. A weak moment can be several times too large, and even a large one may not be real.", "Without a U, r²SCAN can turn an insulating sulfide or selenide with moments into a metal, as r²SCAN did GaV₄S₈ in our tests, though most such metals had no gap in HSE06 either."], "caution": "Some of these results are doubtful; see the notes after them.", "values": {"magnetic_order": "ferromagnetic", "kind_of_order_is_decided_in_this_method": false, "net_moment_μB_per_formula_unit": 0.5, "magnetisation_T": 0.02, "site_moments_μB": {"Ni": 0.46}, "spin_polarisation_at_fermi_level_percent": -56, "list_of_orders": [{"order": "spins opposed in none of the Ni–Ni pairs at 8.01 Å and all at 8.71 Å", "energy_meV_per_magnetic_atom": -0.2}, {"order": "spins opposed in all of the Ni–Ni pairs at 8.01 Å and all at 8.71 Å", "energy_meV_per_magnetic_atom": -0.2}, {"order": "spins opposed in all of the Ni–Ni pairs at 8.01 Å and none at 8.71 Å", "energy_meV_per_magnetic_atom": -0.1}, {"order": "parallel spins", "energy_meV_per_magnetic_atom": 0}]}, "structure": {"cell": {"a": 15.347, "b": 4.613, "c": 10.818, "beta": 129.41}, "sites": [["La", "4i", 0.2842, 0, 0.6781], ["La", "4i", 0.4116, 0, 0.2174], ["Ni", "2a", 0, 0, 0], ["S", "2b", 0, 0.5, 0], ["S", "4i", 0.0621, 0, 0.2497], ["S", "4i", 0.2219, 0, 0.8658], ["S", "4i", 0.3628, 0, 0.4547]], "relaxed_in": "r²SCAN", "starting_structure": "a calculated one from the Open Quantum Materials Database"}, "ground_state": {"method": "r²SCAN", "program": "dft", "energy_above_hull_meV_per_atom": 106}, "notes_on_the_results": {"notes": ["By their coarse meshes of k-points, the list's energies can be several meV off.", "The polarisation is averaged over about 0.1 eV, and is negative since it favours the minority spin.", "The magnetic order is undecided, since the lowest states are too close to rank with confidence. One of them has opposed spins and no net moment, and the values are for another. The pairs that S bridges at over 140° are Ni–S–Ni at 4.61 Å (180°).", "No state is clearly lower than this one, of those found from six collinear starts. The list's distances and energies, per Ni, are from rougher runs with fewer k-points, on the structure relaxed from parallel spins. With the full k-points, and relaxed only where that promised a gain, the best other state lies 0.2 meV per Ni lower. That is so slight that parallel spins are shown by convention. The list leaves out the state without moments, which lies at +55. One rougher run, whose opposed spins are slight within the atomic spheres, ended 1.3 meV per Ni above parallel spins, and isn't counted among the other states."]}}